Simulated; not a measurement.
{"formula": "Mg2RhAg", "space_group": "P4/mmm", "property": "electric field gradients and quadrupole couplings", "method": {"name": "r²SCAN", "program": "our DFT code", "known_error": "In our tests on 74 crystals, 83 quadrupole couplings of various elements lay typically 10% from the measured ones, and within 25% four times in five, though small ones can be far off."}, "notes": ["The gradients are for atoms at rest. Vzz is the tensor's principal value of largest size. A coupling is the size of eQVzz/h, for the isotope's tabulated quadrupole moment Q (Stone, IAEA, INDC(NDS)-0833, 2021)."], "caution": "Some of these results are doubtful; see the notes after them.", "structure": {"cell": {"a": 3.183, "c": 6.427}, "sites": [["Mg", "2g", 0, 0, 0.2252], ["Rh", "1c", 0.5, 0.5, 0], ["Ag", "1d", 0.5, 0.5, 0.5]], "relaxed_in": "r²SCAN", "starting_structure": "a calculated one from the Open Quantum Materials Database"}, "values": {"sites": {"Mg": {"Vzz_1e21_V_per_m2": 0.32, "asymmetry": 0.0, "Vzz_axis": "along c (towards a neighbouring Mg)", "isotope": "25Mg", "quadrupole_coupling_size_MHz": 1.55, "highest_NQR_line_MHz": 0.466}, "Rh": {"Vzz_1e21_V_per_m2": 4.11, "asymmetry": 0.0}, "Ag": {"Vzz_1e21_V_per_m2": -4.59, "asymmetry": 0.0}}}, "ground_state": {"method": "r²SCAN", "program": "our DFT code", "energy_above_hull_meV_per_atom": 0, "magnetic_order": "none"}, "notes_on_the_results": {"notes": ["At Rh and Ag, a coarser mesh of k-points may change the gradient by up to a quarter, or by 0.04 × 10²¹ V/m² where it is small.", "The remaining notes are on the crystal's structure and ground state.", "An estimate puts this formula's other structure higher. It rests on a stored DFT result in VASP's r²SCAN, shifted by a fit to the scale of our DFT code's r²SCAN. Only the shift depends on a structure that a learned potential relaxed."]}, "run_times": {"this_property": ["Our DFT code, r²SCAN single point with electric field gradients (4 atoms, 15,000 k-points): 15 s on 16 vCPUs (AMD EPYC).", "Our DFT code, r²SCAN single point with electric field gradients (4 atoms, 5,832 k-points): 22 s on 4 vCPUs (Intel Xeon).", "Together these used 5.5 vCPU-minutes."]}}